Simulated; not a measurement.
{"formula": "C12H36Cl2MoP4", "space_group": "I-42m", "property": "phonon spectrum", "method": {"name": "harmonic phonons by finite displacements in r²SCAN+rVV10", "program": "Our DFT code for the forces and phonopy 4.13 for the interpolation, with our own scripts for the force constants and sums", "known_error": "In our tests of r²SCAN, 11 of 136 crystals with a measured structure had an imaginary mode, and in 7 crystals whose lowest mode was at 20i to 73i cm⁻¹, VASP's lay within 9 cm⁻¹ of it."}, "notes": ["The LO–TO splitting is from Born charges and ε∞ found by perturbation theory in our DFT code with PBEsol+U, on the crystal as relaxed in PBEsol+U, with a U of 4.38 eV on Mo, so the longitudinal modes and the highest frequency are less sure than the rest.", "The zone's boundary is listed only where a wave doubles the cell.", "The low modes, which move whole molecules or free atoms against one another, weren't tested against measurement.", "A negative frequency is an imaginary one.", "Wavevectors q are in the reciprocal axes of the conventional cell.", "The remaining notes are on the crystal's structure and ground state.", "Without a U, the gap in r²SCAN+rVV10 of a compound with moments on an open d shell can be several times too narrow.", "r²SCAN+rVV10 can choose the wrong magnetic order, or give one to a crystal that really has none."], "caution": "Some of these results are doubtful; see the notes after them.", "values": {"has_imaginary_modes": null, "highest_frequency_cm-1": 3153, "optical_frequencies_at_gamma_cm-1": [13, 57, 57, 72, 72, 85, 95, 96, 98, 98, 108, 122, 122, 140, 142, 145, 145, 155, 157, 161, 161, 168, 176, 182, 182, 187, 187, 193, 199, 200, 200, 206, 211, 218, 219, 233, 237, 237, 243, 243, 250, 262, 271, 272, 272, 277, 287, 300, 300, 308, 341, 345, 345, 368, 663, 663, 671, 683, 711, 711, 713, 714, 729, 729, 733, 733, 769, 769, 777, 785, 833, 836, 837, 837, 851, 865, 865, 868, 931, 931, 935, 935, 942, 942, 952, 957, 958, 958, 970, 992, 1271, 1271, 1281, 1281, 1283, 1286, 1288, 1291, 1301, 1304, 1304, 1315, 1416, 1422, 1423, 1423, 1428, 1428, 1433, 1437, 1438, 1442, 1442, 1448, 1449, 1449, 1453, 1454, 1454, 1462, 1462, 1462, 1463, 1470, 1475, 1475, 3017, 3017, 3017, 3018, 3019, 3019, 3019, 3021, 3021, 3022, 3022, 3022, 3110, 3110, 3110, 3111, 3111, 3111, 3112, 3113, 3116, 3116, 3116, 3116, 3136, 3136, 3138, 3138, 3139, 3139, 3142, 3142, 3144, 3144, 3152, 3153], "frequencies_at_zone_boundary_cm-1": {"q = (0, 0, 1)": [-10, 21, 21, 32, 32, 63, 63, 63, 82, 95, 96, 96, 101, 111, 134, 134, 138, 139, 146, 146, 157, 158, 158, 163, 168, 169, 179, 179, 185, 185, 190, 194, 194, 196, 204, 217, 225, 233, 233, 237, 237, 244, 244, 255, 261, 271, 271, 276, 280, 288, 301, 301, 301, 344, 345, 345, 367, 666, 666, 669, 679, 711, 711, 711, 716, 728, 728, 734, 736, 764, 764, 783, 790, 829, 829, 843, 844, 857, 859, 859, 869, 929, 929, 937, 943, 945, 953, 953, 955, 959, 959, 972, 987, 1271, 1271, 1271, 1284, 1285, 1287, 1287, 1293, 1299, 1299, 1311, 1315, 1418, 1418, 1422, 1422, 1426, 1434, 1439, 1440, 1441, 1441, 1445, 1445, 1448, 1452, 1454, 1454, 1456, 1456, 1458, 1458, 1468, 1468, 1471, 1482, 3017, 3017, 3017, 3019, 3019, 3019, 3019, 3021, 3021, 3022, 3022, 3022, 3110, 3110, 3110, 3111, 3112, 3112, 3112, 3112, 3116, 3116, 3116, 3117, 3137, 3137, 3137, 3137, 3137, 3138, 3142, 3143, 3144, 3144, 3152, 3153], "q = (1/2, 0, 1/2)": [18, 35, 45, 49, 53, 56, 62, 68, 84, 86, 93, 97, 98, 102, 123, 133, 140, 142, 146, 147, 156, 159, 160, 162, 164, 170, 172, 181, 182, 190, 193, 194, 201, 201, 206, 218, 222, 224, 225, 237, 239, 241, 248, 251, 264, 269, 272, 273, 277, 288, 301, 304, 305, 342, 345, 345, 370, 667, 668, 668, 678, 710, 712, 713, 714, 730, 731, 731, 732, 772, 776, 776, 779, 832, 835, 836, 839, 846, 864, 864, 868, 942, 943, 944, 946, 947, 948, 950, 950, 954, 958, 959, 986, 1270, 1272, 1278, 1283, 1283, 1284, 1290, 1290, 1302, 1303, 1309, 1312, 1422, 1422, 1423, 1424, 1426, 1432, 1433, 1434, 1437, 1437, 1444, 1445, 1447, 1450, 1452, 1455, 1456, 1458, 1459, 1465, 1470, 1472, 1474, 1475, 3017, 3017, 3017, 3018, 3018, 3019, 3020, 3021, 3021, 3022, 3022, 3022, 3110, 3110, 3110, 3111, 3112, 3112, 3112, 3112, 3116, 3116, 3116, 3116, 3136, 3136, 3137, 3138, 3138, 3138, 3142, 3142, 3144, 3144, 3152, 3152], "q = (1/2, 1/2, 0)": [40, 41, 41, 50, 51, 59, 65, 73, 74, 86, 86, 96, 99, 101, 124, 132, 132, 145, 147, 147, 158, 159, 161, 161, 166, 167, 172, 184, 186, 186, 188, 196, 197, 201, 211, 216, 216, 225, 227, 234, 236, 246, 247, 252, 266, 266, 272, 274, 278, 287, 302, 305, 309, 343, 344, 344, 372, 666, 668, 672, 675, 709, 712, 714, 715, 728, 730, 733, 734, 761, 772, 781, 787, 829, 833, 836, 839, 844, 863, 871, 874, 931, 934, 936, 939, 940, 953, 954, 955, 956, 969, 973, 987, 1266, 1277, 1279, 1281, 1284, 1285, 1288, 1291, 1299, 1308, 1308, 1310, 1422, 1423, 1423, 1428, 1429, 1429, 1430, 1433, 1434, 1436, 1444, 1446, 1446, 1449, 1454, 1455, 1458, 1459, 1460, 1462, 1465, 1472, 1475, 1478, 3017, 3017, 3018, 3018, 3018, 3020, 3020, 3021, 3022, 3022, 3022, 3022, 3109, 3110, 3110, 3111, 3112, 3112, 3112, 3112, 3116, 3116, 3116, 3116, 3136, 3137, 3137, 3138, 3138, 3139, 3142, 3142, 3143, 3144, 3152, 3152]}, "dispersion_cm-1": {"(ζ, 0, 0)": {"ζ = 0": [0, 0, 0, 13, 57, 58, 72, 74, 85, 95, 96, 98, 98, 108, 122, 122, 140, 142, "…", 3142, 3142, 3144, 3144, 3152, 3153], "ζ = 1/2*": [16, 28, 36, 47, 49, 58, 68, 69, 84, 85, 93, 95, 98, 106, 121, "…", 3142, 3142, 3144, 3144, 3152, 3152], "ζ = 1": [-10, 21, 21, 32, 32, 63, 63, 63, 82, 95, 96, 96, 101, 111, 134, 134, 138, 139, 146, 146, 157, "…", 3142, 3143, 3144, 3144, 3152, 3153]}, "(ζ, ζ, 0)": {"ζ = 0": [0, 0, 0, 13, 57, 58, 72, 74, 85, 95, 96, 98, 98, 108, 122, 122, 140, 142, "…", 3142, 3142, 3144, 3144, 3152, 3153], "ζ = 1/4*": [20, 28, 34, 35, 53, 60, 69, 71, 86, 89, 91, 95, 97, 102, 123, "…", 3142, 3143, 3144, 3152, 3153], "ζ = 1/2": [40, 41, 41, 50, 51, 59, 65, 73, 74, 86, 86, 96, 99, 101, 124, 132, "…", 3142, 3142, 3143, 3144, 3152, 3152]}, "(0, 0, ζ)": {"ζ = 0": [0, 0, 0, 13, 57, 57, 72, 72, 85, 95, 98, 98, 99, 108, 122, 122, 140, 142, 145, 145, 155, 157, "…", 3142, 3142, 3144, 3144, 3152, 3153], "ζ = 1/2*": [-9, 19, 19, 48, 49, 49, 66, 66, 84, 97, 97, 97, 103, 103, 128, 128, 137, 143, 145, 145, 155, "…", 3142, 3142, 3144, 3144, 3152, 3153], "ζ = 3/4*": [-11, 21, 21, 38, 38, 60, 63, 63, 83, 96, 96, 96, 101, 108, 132, 132, 138, 140, 145, 145, 157, "…", 3142, 3143, 3144, 3144, 3152, 3153], "ζ = 1": [-10, 21, 21, 32, 32, 63, 63, 63, 82, 95, 96, 96, 101, 111, 134, 134, 138, 139, 146, 146, 157, "…", 3142, 3143, 3144, 3144, 3152, 3153]}}, "density_of_states": {"bin_width_cm-1": 200, "percent_of_modes": [20, 15, 0, 10, 12, 0, 7, 15, 0, 0, 0, 0, 0, 0, 0, 22], "percent_imaginary": "<0.1"}, "mean_frequency_cm-1": null, "zero_point_energy_meV_per_atom": null, "vibrational_entropy_J_per_K_mol_atoms": null, "isochoric_heat_capacity_J_per_K_mol_atoms": null}, "structure": {"cell": {"a": 9.385, "c": 11.92}, "sites": [["Mo", "2a", 0, 0, 0], ["C", "8i", 0.2283, 0.2283, 0.4163], ["C", "16j", 0.1293, 0.3378, 0.1197], ["P", "8i", 0.1846, 0.1846, 0.0348], ["H", "8i", 0.1496, 0.1496, 0.4437], ["H", "16j", 0.056, 0.4047, 0.0725], ["H", "16j", 0.0738, 0.2981, 0.1938], ["H", "16j", 0.0988, 0.2786, 0.6454], ["H", "16j", 0.1758, 0.3083, 0.3646], ["Cl", "4e", 0, 0, 0.2081]], "relaxed_in": "r²SCAN+rVV10", "starting_structure": "a calculated one from the Materials Project"}, "ground_state": {"method": "r²SCAN+rVV10", "program": "our DFT code", "energy_above_hull_meV_per_atom": 42, "magnetic_order": "ferromagnetic", "kind_of_order_is_decided_in_this_method": false}, "notes_on_the_results": {"notes": ["The force constants are from frozen waves at 4 distinct wavevectors, on a superlattice that is at least 17 Å across. One more wave was calculated, where the interpolation was imaginary.", "It isn't settled whether any mode is imaginary. The lowest calculated mode is 10i cm⁻¹ at the zone-boundary point q = (0, 0, 1). That mode's stiffness is within the calculation's noise of zero. It has 57% of its kinetic energy on C and 35% on H, and moves the atoms mostly perpendicular to c. H moves furthest.", "The optical frequencies at Γ are without the shift of the longitudinal modes, which takes none above the highest.", "The sums over the modes don't count as values, since they need every mode to be real, which is in doubt. With every imaginary mode taken as a real one of the same size, the sums over the zone give a mean frequency of 1223 cm⁻¹, a zero-point energy of 227.4 meV per atom, and at 298 K an entropy of 12.0 and a heat capacity of 10.0 J/(K·mol of atoms). The lowest gap in the spectrum runs from 111 to 119 cm⁻¹.", "The forces are those of its calculated ferromagnetic order at 0 K.", "The dispersion's lines are in the reciprocal axes of the conventional cell, and run from Γ up to the wave that doubles the primitive cell. A point with * is interpolated, which is least sure for the lowest branches, and can make a real mode imaginary. At ζ = 0 the longitudinal modes have their shift for that direction. A mode with * that lies below the lowest calculated one may be the interpolation's own error. Here the interpolation may well make the lowest modes too soft. Only the lowest and the highest modes are listed, and … stands for the rest.", "The remaining notes are on the crystal's structure and ground state.", "The magnetic order is undecided, since the lowest states are too close to rank with confidence. The spins lie 8.9 Å or more apart and hardly couple, so they would be paramagnetic at all but the lowest temperatures.", "The gap depends on the order: in r²SCAN+rVV10 and on the same k-points, another state, with opposed spins and no net moment, has a gap that is 0.08 eV wider."]}, "run_times": {"this_property": ["Our DFT code, r²SCAN+rVV10 single point, 246 runs (spin-polarised): from 29 s (55 atoms, 4×4×4 k-mesh) to 3.9 min (165 atoms, 25 k-points) on 16 vCPUs, summing to 6.6 h.", "Our DFT code, PBEsol+U single point, 2 runs (55 atoms, 16 k-points, spin-polarised): 18 to 37 s each on 4 vCPUs (Intel Xeon).", "Our DFT code, PBEsol+U search for the lowest filling of the orbitals (55 atoms, 2×2×2 k-mesh, spin-polarised, light settings): 28 s on 4 vCPUs (Intel Xeon).", "Our DFT code, PBEsol+U relaxation, 2 runs (55 atoms, spin-polarised): 31 s (75 k-points, 2 steps) and 49 s (16 k-points, 13 steps) on 16 vCPUs (Intel Xeon).", "Our DFT code, PBEsol+U single point with band energies, 2 runs (55 atoms, 75 k-points, spin-polarised): 35 s (bands at 15 k-points) and 53 s (bands at 38 k-points) on 16 vCPUs (Intel Xeon).", "Our DFT code, PBEsol+U DFPT permittivity and Born charges with their ground state (55 atoms, 16 k-points, further k-points of its own for the field's response, spin-polarised): 40 s on 16 vCPUs (Intel Xeon).", "phonopy, phonon spectrum and thermal properties from given force constants (55 atoms): 17 s on 4 vCPUs (AMD EPYC).", "phonopy, phonon density of states from given force constants (55 atoms): 7 s on 4 vCPUs (AMD EPYC).", "phonopy, phonon dispersion from given force constants (55 atoms): 3 s on 4 vCPUs (AMD EPYC).", "Together these used 106 vCPU-hours."]}}